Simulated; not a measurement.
{"material": "amorphous SiO₂/largely crystalline HfO₂ with an oxide layer of 50% Ac and 50% P", "family": "dipole layers between amorphous silica and largely crystalline hafnia", "design": {"dopant": "P", "codopant": "Ac", "share": 50}, "added_cations_1e14_per_cm2": {"Ac": 3.63, "P": 3.63}, "method": "Learned potentials made this structure. NEP89 quenched the two films, and PET-MAD relaxed them, and then, with every mass set to 25 u, melted the middle of the stack at 5000 K, held it at 3200 K for 4.5 ps, cooled it to 1400 K in 9 ps and then to 100 K, and relaxed it. r²SCAN at 500 eV (PAW, Γ point, dipole correction) then relaxed it for up to 12 steps, towards 0.12 eV/Å. Atoms tagged 0 stayed where the potentials put them, and those tagged 2 moved as one body. The undoped stacks' and crystalline oxides' values were calculated beforehand in the DFT code, with the same PAW files. A threshold shift is the vacuum step of a blank, which is the same stack with a layer of HfO₂, less this stack's. In trials with P alone, no chain of bonds joined the silica to the hafnia in 3 of 16 cells. The shift of such a cell is that of two separate faces with the oxide between them, and not of a bonded gate stack.", "check_against_measurements": "This method missed its check: for six elements, differences between mean shifts were 0.32 V off, where 0.25 was allowed and predicting no change gives 0.44. That supports a large change's direction, and not its size. The other quantities are unchecked. No measured shift was compared for Ac. No measured shift was compared for P.", "limits": "There is no silicon channel, gate metal or fixed charge, and the layer was put at the interface by hand. The potentials have no explicit long-range electrostatics. PET-MAD's energies favour large dipoles more than r²SCAN's do, so it probably exaggerates differences between layers. The slab's free faces can set its gap. The melt's height is fixed by an assumed volume for each oxide, which the added thickness mostly repeats.", "note": "This is one small glass. Its step scatters from glass to glass by 0.6 to 1.2 V, depending on the layer, so only the mean of many is a prediction. A state's shares are as the DFT code divides it among the atoms, and another division would give other shares.", "zero_of_the_shifts": "The blank only adds HfO₂ to HfO₂, which should shift nothing, yet its vacuum step lies 0.26 ± 0.05 V from that of the stack with no layer, for an unknown cause. So the zero of these shifts is unsure by about that much, and those from the blank were mostly more negative than the measured ones.", "threshold_shift_of_all_cells_V": {"mean": -0.328, "standard_error": 0.091, "cells": 127, "mean_from_the_stack_with_no_layer": -0.067}, "r2SCAN": {"vacuum_step_hafnia_less_silica_eV": -3.318, "slab_gap_eV": 2.513, "highest_filled_state_shares": {"O": 0.93, "Si": 0.04, "Hf": 0.0, "P": 0.0, "Ac": 0.03}, "lowest_empty_state_shares": {"O": 0.4, "Si": 0.0, "Hf": 0.6, "P": 0.0, "Ac": 0.0}, "threshold_shift_V": 1.774, "largest_force_left_eV_per_angstrom": 0.663, "dopants": {"Ac": {"effective_coordination_number": 4.98, "oxygen_bond_angstrom": 2.484, "share_of_its_oxygens_on_Si": 0.5, "share_of_its_oxygens_on_Hf": 0.32}, "P": {"effective_coordination_number": 3.96, "oxygen_bond_angstrom": 1.539, "share_of_its_oxygens_on_Si": 0.12, "share_of_its_oxygens_on_Hf": 0.62}}, "Si_O_Si_bridges": 43, "oxygens_on_one_Si": 10, "O_O_bonds": 0}, "structure_from_the_learned_potentials": {"cell_angstrom": [10.5, 10.5, 30.0], "elements": "O Si Si Si O O O Si O O O O O O O Si O O Si Si O O Si O O Si O O Si O Si O Si O Si O O O Si O O O O O Si Si O O O Si O O O O Si O O Si O O O O O Si O Si O Si Si Si O O O O O Hf O Hf O O Hf Hf Hf Hf Hf O O O Hf O O O O Hf O Hf O O O O O O O O O O O O O Hf O Hf Hf O Hf Hf O O O O Hf Hf O O O Hf O O Hf O Hf Hf Hf O O O Hf O O O O Hf O O O O P Ac Ac O P O O O O O O O O O Ac O O O P O Ac P", "tags": "111010100110101011000100100011101000011111101111011010101000010100111010111121111111212121222221221212221222122122211111211122211122221122122121111111111111111111111111", "positions_angstrom": [[9.866, 7.52, 13.398], [6.278, 9.989, 9.995], [2.094, 9.47, 12.998], [6.634, 8.382, 7.324], [4.789, 0.133, 9.911], [3.826, 2.789, 8.639], [7.297, 0.644, 10.514], [9.465, 2.589, 8.092], [0.504, 2.255, 7.628], [8.611, 8.688, 11.476], [0.376, 7.736, 10.789], [0.215, 10.23, 7.585], [6.889, 7.965, 13.522], [9.564, 5.928, 5.904], [2.434, 7.957, 13.369], [0.152, 10.073, 5.95], [0.835, 3.056, 11.33], [7.554, 4.815, 11.281], [8.408, 1.641, 5.655], [4.251, 2.934, 7.099], [5.741, 6.997, 7.326], [4.836, 0.585, 12.652], [5.97, 5.375, 7.247], [7.142, 5.053, 6.183], [5.447, 6.221, 10.639], [5.689, 0.572, 5.917], [8.088, 7.968, 6.781], [10.138, 7.206, 8.215], [0.024, 1.841, 10.671], [2.218, 7.143, 9.166], [6.24, 4.894, 10.317], [8.391, 1.663, 7.29], [3.878, 3.182, 10.18], [6.766, 9.087, 8.766], [2.854, 0.858, 5.963], [1.548, 0.157, 5.29], [4.211, 0.313, 5.247], [1.054, 0.898, 9.818], [0.672, 6.864, 9.416], [9.634, 4.571, 12.942], [5.349, 3.563, 10.691], [7.597, 10.405, 12.984], [2.873, 4.431, 10.356], [4.683, 4.481, 6.8], [10.102, 8.365, 12.041], [4.204, 0.657, 14.159], [4.897, 9.915, 15.051], [9.38, 2.423, 9.675], [3.076, 2.492, 6.038], [8.148, 4.127, 12.634], [0.441, 5.305, 9.918], [6.43, 4.784, 8.682], [6.026, 8.942, 11.23], [9.149, 4.119, 7.695], [7.216, 8.886, 12.308], [2.651, 0.53, 7.573], [0.517, 9.611, 12.627], [9.586, 7.378, 6.681], [9.504, 0.503, 5.256], [8.792, 3.213, 5.256], [6.974, 1.133, 5.066], [3.321, 1.939, 11.05], [6.045, 9.573, 6.411], [3.966, 0.49, 11.275], [5.433, 1.809, 6.953], [8.686, 4.574, 6.201], [9.65, 1.028, 11.737], [8.041, 1.087, 11.915], [1.363, 4.546, 11.01], [1.196, 0.878, 8.207], [7.724, 2.546, 12.486], [10.424, 8.464, 5.784], [8.618, 2.361, 21.291], [3.25, 1.036, 20.333], [1.08, 2.509, 21.191], [8.124, 6.14, 19.655], [10.178, 1.221, 23.119], [3.053, 3.02, 20.559], [4.884, 8.462, 21.023], [9.319, 4.241, 19.121], [9.157, 3.157, 17.41], [10.271, 4.435, 20.922], [10.246, 8.462, 20.785], [6.865, 9.116, 20.785], [6.678, 5.0, 24.507], [2.89, 4.178, 16.22], [4.929, 8.952, 24.872], [4.991, 2.936, 21.133], [4.929, 7.584, 23.401], [2.984, 8.546, 19.243], [3.173, 3.75, 22.921], [6.677, 6.468, 23.113], [10.181, 3.75, 22.924], [10.177, 4.999, 24.51], [3.175, 1.221, 23.116], [7.882, 0.499, 18.248], [4.924, 3.703, 24.872], [1.43, 8.949, 24.873], [6.356, 10.382, 19.442], [10.176, 6.469, 23.117], [7.133, 2.378, 18.843], [1.429, 3.702, 24.884], [1.426, 0.892, 24.934], [8.427, 0.895, 24.933], [0.955, 10.168, 20.82], [8.424, 6.147, 24.931], [6.684, 3.748, 22.924], [4.928, 0.893, 24.926], [8.319, 4.971, 21.313], [4.928, 2.334, 23.4], [6.685, 8.997, 22.918], [10.104, 1.156, 20.588], [1.427, 7.584, 23.398], [1.426, 6.146, 24.931], [8.428, 7.586, 23.399], [1.915, 6.56, 19.533], [9.366, 4.441, 15.703], [10.292, 6.379, 20.269], [8.241, 1.608, 16.603], [1.827, 4.844, 20.625], [10.177, 10.246, 24.504], [2.955, 9.675, 20.865], [9.032, 6.906, 17.982], [3.828, 6.059, 19.128], [3.179, 6.47, 23.117], [6.68, 10.249, 24.503], [10.18, 8.998, 22.917], [9.726, 1.512, 18.729], [6.908, 3.467, 20.581], [8.383, 7.701, 21.277], [1.427, 2.337, 23.408], [8.429, 2.338, 23.406], [3.176, 10.245, 24.503], [8.432, 3.704, 24.882], [6.524, 4.992, 19.418], [2.872, 3.34, 18.53], [3.176, 4.998, 24.508], [6.681, 1.22, 23.113], [8.826, 10.037, 20.369], [4.929, 6.146, 24.934], [8.431, 8.952, 24.874], [4.784, 7.697, 18.97], [3.177, 8.997, 22.916], [1.622, 7.77, 21.302], [6.751, 9.926, 16.705], [0.511, 8.219, 18.765], [5.209, 9.871, 16.583], [0.668, 5.827, 14.303], [3.463, 7.149, 11.135], [7.176, 4.274, 16.608], [7.913, 4.985, 15.448], [2.911, 9.771, 11.546], [4.778, 8.49, 17.099], [1.458, 5.435, 17.873], [2.635, 0.169, 13.978], [0.738, 3.171, 17.152], [6.782, 7.696, 19.344], [0.074, 7.81, 16.245], [1.758, 5.453, 12.278], [7.318, 4.49, 14.088], [8.385, 8.779, 15.081], [9.161, 9.366, 17.573], [7.906, 6.477, 15.532], [4.591, 0.553, 17.287], [1.965, 4.046, 17.415], [4.496, 2.025, 14.885], [5.086, 2.915, 16.923], [9.978, 8.05, 17.617]]}, "structure_after_r2SCAN": {"cell_angstrom": [10.5, 10.5, 30.0], "elements": "O Si Si Si O O O Si O O O O O O O Si O O Si Si O O Si O O Si O O Si O Si O Si O Si O O O Si O O O O O Si Si O O O Si O O O O Si O O Si O O O O O Si O Si O Si Si Si O O O O O Hf O Hf O O Hf Hf Hf Hf Hf O O O Hf O O O O Hf O Hf O O O O O O O O O O O O O Hf O Hf Hf O Hf Hf O O O O Hf Hf O O O Hf O O Hf O Hf Hf Hf O O O Hf O O O O Hf O O O O P Ac Ac O P O O O O O O O O O Ac O O O P O Ac P", "tags": "111010100110101011000100100011101000011111101111011010101000010100111010111121111111212121222221221212221222122122211111211122211122221122122121111111111111111111111111", "positions_angstrom": [[9.884, 7.231, 13.421], [6.233, 9.894, 10.036], [1.976, 9.365, 12.993], [6.634, 8.382, 7.324], [4.737, 0.016, 9.97], [3.826, 2.789, 8.639], [7.269, 0.528, 10.544], [9.465, 2.589, 8.092], [0.504, 2.255, 7.628], [8.576, 8.395, 11.518], [0.403, 7.619, 10.808], [0.215, 10.23, 7.585], [6.843, 7.813, 13.578], [9.564, 5.928, 5.904], [2.439, 7.896, 13.364], [0.152, 10.073, 5.95], [0.801, 2.992, 11.33], [7.542, 4.628, 11.323], [8.408, 1.641, 5.655], [4.251, 2.934, 7.099], [5.741, 6.997, 7.326], [4.694, 0.438, 12.704], [5.97, 5.375, 7.247], [7.142, 5.053, 6.183], [5.505, 6.155, 10.744], [5.689, 0.572, 5.917], [8.088, 7.968, 6.781], [10.138, 7.206, 8.215], [-0.014, 1.788, 10.664], [2.21, 7.072, 9.131], [6.241, 4.82, 10.334], [8.391, 1.663, 7.29], [3.868, 3.132, 10.189], [6.766, 9.087, 8.766], [2.854, 0.858, 5.963], [1.548, 0.157, 5.29], [4.211, 0.313, 5.247], [1.034, 0.87, 9.812], [0.677, 6.788, 9.389], [9.53, 4.27, 13.064], [5.351, 3.48, 10.672], [7.623, 10.206, 12.979], [2.867, 4.38, 10.395], [4.683, 4.481, 6.8], [10.077, 8.116, 12.078], [4.013, 0.508, 14.187], [4.632, 9.687, 15.028], [9.348, 2.383, 9.672], [3.076, 2.492, 6.038], [8.039, 3.905, 12.695], [0.425, 5.226, 9.887], [6.43, 4.784, 8.682], [6.008, 8.821, 11.25], [9.149, 4.119, 7.695], [7.191, 8.687, 12.328], [2.651, 0.53, 7.573], [0.368, 9.42, 12.725], [9.586, 7.378, 6.681], [9.504, 0.503, 5.256], [8.792, 3.213, 5.256], [6.974, 1.133, 5.066], [3.304, 1.884, 11.053], [6.045, 9.573, 6.411], [3.864, 0.404, 11.294], [5.433, 1.809, 6.953], [8.686, 4.574, 6.201], [9.631, 0.946, 11.728], [8.024, 0.919, 11.939], [1.336, 4.476, 11.0], [1.196, 0.878, 8.207], [7.618, 2.332, 12.554], [10.424, 8.464, 5.784], [8.127, 1.89, 21.554], [2.678, 0.629, 20.562], [0.525, 2.088, 21.371], [7.547, 5.558, 19.788], [9.654, 0.77, 23.363], [2.531, 2.594, 20.761], [4.341, 8.32, 21.249], [8.934, 3.738, 19.269], [8.908, 2.764, 17.508], [9.776, 3.986, 21.124], [9.718, 7.983, 20.997], [6.384, 8.552, 20.996], [6.154, 4.549, 24.751], [2.548, 3.833, 16.437], [4.405, 8.501, 25.116], [4.432, 2.459, 21.466], [4.405, 7.133, 23.645], [2.461, 8.328, 19.415], [2.649, 3.299, 23.165], [6.154, 6.017, 23.357], [9.657, 3.298, 23.168], [9.653, 4.548, 24.754], [2.652, 0.77, 23.36], [7.277, 0.03, 18.294], [4.401, 3.252, 25.116], [0.906, 8.498, 25.117], [5.842, 9.294, 19.233], [9.653, 6.018, 23.361], [6.434, 1.489, 19.427], [0.906, 3.251, 25.128], [0.903, 0.441, 25.178], [7.904, 0.444, 25.177], [0.366, 9.738, 21.065], [7.9, 5.696, 25.175], [6.161, 3.297, 23.168], [4.405, 0.442, 25.17], [7.768, 4.451, 21.448], [4.404, 1.883, 23.644], [6.161, 8.546, 23.162], [9.528, 0.699, 20.696], [0.903, 7.133, 23.643], [0.902, 5.694, 25.175], [7.904, 7.135, 23.643], [1.502, 6.147, 19.717], [9.245, 3.966, 15.786], [9.756, 5.899, 20.51], [7.535, 1.449, 16.896], [1.363, 4.433, 20.835], [9.654, 9.795, 24.748], [2.399, 9.288, 21.11], [8.43, 6.672, 18.286], [3.418, 5.931, 19.26], [2.655, 6.018, 23.361], [6.156, 9.798, 24.747], [9.656, 8.547, 23.161], [9.175, 1.038, 18.836], [6.349, 2.863, 20.822], [7.883, 7.224, 21.541], [0.903, 1.886, 23.652], [7.906, 1.887, 23.65], [2.653, 9.794, 24.747], [7.909, 3.252, 25.127], [6.107, 4.204, 19.406], [2.581, 2.977, 18.76], [2.653, 4.547, 24.752], [6.157, 0.769, 23.358], [8.23, 9.578, 20.566], [4.405, 5.695, 25.178], [7.907, 8.501, 25.118], [4.31, 7.702, 19.039], [2.653, 8.546, 23.16], [1.114, 7.334, 21.524], [6.583, 9.345, 16.555], [0.022, 7.773, 19.045], [5.055, 9.546, 16.499], [0.596, 5.455, 14.369], [3.437, 7.058, 11.147], [7.066, 4.113, 16.722], [7.86, 4.687, 15.508], [2.744, 9.732, 11.528], [4.385, 8.295, 17.097], [1.04, 4.958, 18.125], [2.436, 0.096, 13.978], [0.485, 2.658, 17.396], [6.011, 6.856, 19.924], [-0.255, 7.329, 16.574], [1.662, 5.351, 12.306], [7.192, 4.22, 14.174], [8.478, 8.546, 15.044], [8.838, 9.053, 17.71], [8.027, 6.17, 15.534], [4.773, 0.283, 17.316], [1.655, 3.623, 17.633], [4.326, 1.823, 14.987], [4.948, 2.718, 17.026], [9.52, 7.674, 17.85]]}, "run_times": ["melt and quench of 2 cells with the learned potential PET-MAD, 64 runs (168 atoms): 2,144 to 7,727 s each on 4 vCPUs (AMD EPYC, Intel Xeon).", "r²SCAN relaxation, 127 runs (168 atoms): 392 to 2,006 s each on 16 vCPUs (AMD EPYC, Intel Xeon).", "HSE06 single point, 4 runs (168 atoms): 931 to 1,715 s each on 16 vCPUs (AMD EPYC, Intel Xeon)."]}